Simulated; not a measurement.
{"formula": "MnSO3·3H2O", "space_group": "P2_1/c", "property": "a calculation that gave no result", "of": {"calculation": "the peeling of one layer"}, "method": {"name": "the peeling of one layer, for the crystal as relaxed in r²SCAN+U+rVV10 (U = 1.7 eV on Mn)", "program": "The DFT code for the ground state"}, "notes": ["The remaining notes are on the crystal's structure and ground state.", "In our tests on oxides of divalent Mn or Ni, the gap in r²SCAN with a U was mostly too narrow, by up to 1.8 eV.", "r²SCAN+U+rVV10 can choose the wrong magnetic order, or give one to a crystal that really has none."], "caution": "Some of these results are doubtful; see the notes after them.", "structure": {"cell": {"a": 6.638, "b": 8.74, "c": 10.384, "beta": 123.69}, "sites": [["Mn", "4e", 0.2168, 0.2402, 0.1415], ["H", "4e", 0.2202, 0.5224, 0.4784], ["H", "4e", 0.3083, 0.6852, 0.7685], ["H", "4e", 0.3199, 0.6751, 0.1006], ["H", "4e", 0.4739, 0.5419, 0.8532], ["H", "4e", 0.4836, 0.0049, 0.131], ["H", "4e", 0.471, 0.6757, 0.0242], ["S", "4e", 0.0003, 0.5701, 0.1736], ["O", "4e", 0.0437, 0.6399, 0.3228], ["O", "4e", 0.0575, 0.7044, 0.1], ["O", "4e", 0.2134, 0.0398, 0.7321], ["O", "4e", 0.3125, 0.0343, 0.0763], ["O", "4e", 0.4669, 0.6542, 0.8585], ["O", "4e", 0.4832, 0.6601, 0.1226]], "relaxed_in": "r²SCAN+U+rVV10 (U = 1.7 eV on Mn)", "starting_structure": "a calculated one from the Materials Project"}, "ground_state": {"method": "r²SCAN+U+rVV10", "program": "dft", "energy_above_hull_meV_per_atom": 28, "magnetic_order": "antiferromagnetic"}, "notes_on_the_results": {"notes": ["Those differ slightly, which adds to the error of any difference between the runs, and can by itself fail a check.", "One of the crystal's layers was to be taken out into vacuum, but the free layer's band gap or moments differ so much from the crystal's that its magnetic electrons may have settled in another state, so the two energies aren't compared."]}, "run_times": {"this_calculation": ["r²SCAN+U+rVV10 single point, 2 runs (56 atoms, spin-polarised): 29 s (45 k-points) and 42 s (9 k-points, cell with vacuum) on 16 vCPUs (AMD EPYC).", "r²SCAN+U+rVV10 single point (56 atoms, 9 k-points, spin-polarised, cell with vacuum): 4.7 min on 16 vCPUs (AMD EPYC).", "Together these used 94 vCPU-minutes."]}}